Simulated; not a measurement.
{"formula": "BaSrNiIr", "space_group": "R3m", "property": "a calculation that gave no result", "of": {"calculation": "the spins' linear response", "settings": {"transition": "Curie", "functional": "r2SCAN"}}, "method": {"name": "the spins' linear response, for the crystal as relaxed in r²SCAN+rVV10", "program": "dft"}, "caution": "The crystal's structure or ground state is in some doubt; see the notes after the results.", "structure": {"cell": {"a": 4.209, "c": 24.632}, "sites": [["Ba", "3a", 0, 0, 0], ["Sr", "3a", 0, 0, 0.1627], ["Ni", "3a", 0, 0, 0.4181], ["Ir", "3a", 0, 0, 0.7503]], "relaxed_in": "r²SCAN+rVV10", "starting_structure": "a calculated one from the Alexandria database"}, "ground_state": {"method": "r²SCAN+rVV10", "program": "dft", "energy_above_hull_meV_per_atom": 15, "magnetic_order": "ferromagnetic", "kind_of_order_is_decided_in_this_method": false}, "notes_on_the_results": {"notes": ["The calculation in r²SCAN gave no ordering temperature. The response couldn't be completed, as happens where a moment dies on the finer mesh or the state is unstable, so there are no values.", "The remaining notes are on the crystal's structure and ground state.", "The magnetic order is undecided, since a rougher run with opposed spins, which are slight within the atomic spheres, ended near or below parallel spins and wasn't followed up. DFT often gives a metal weak moments that the real one lacks, so this one's may not be real."]}, "run_times": {"this_calculation": ["r²SCAN single point (4 atoms, 196 k-points, spin-polarised, light settings): 19 s on 4 vCPUs (AMD EPYC).", "r²SCAN single point with exchange couplings, stopped by an error (4 atoms, 800 k-points, spin-polarised): 69 s on 16 vCPUs (AMD EPYC).", "Together these used 20 vCPU-minutes."]}}